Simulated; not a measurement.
{"formula": "Zr2ZnGa", "space_group": "P2_1/m", "property": "relaxed structure and formation energy", "method": {"name": "r²SCAN", "program": "dft", "known_error": "On alloys and other crystals with few anions or none in our tests, it missed measured formation enthalpies by 0.05 eV per atom and volumes by 1.5% on average. Its competing phases and elements may have used any of our builds. Put on one zero, their energies agreed within 0.13 meV per atom in nine of ten, but about one magnetic run in fifty ended in another state."}, "notes": ["A learned potential took the relaxation's first steps, and DFT finished it. No distortion of lower symmetry was looked for, except any that an order of spins or orbitals brings, so the crystal may be unstable against one.", "The hull is built from a list of measured and predicted phases of these elements, in the same method. Most of those were relaxed by a learned potential and then loosely by DFT, which in a few left the potential's cell as it was.", "In our tests the cohesive energies of 22 transition metals missed by 0.4 eV per atom on average, and a compound carries its elements' errors in proportion.", "The states at the Fermi level are averaged over about 0.1 eV.", "A label such as Zr1 counts that element's sites, in the structure's order.", "The formation energy is relative to ω-Zr (lower in r²SCAN than its usual form), hcp Zn and α-Ga.", "Our list of phases has no other structure of this formula, so none was compared."], "values": {"formation_energy_eV_per_atom": -0.483, "energy_above_hull_meV_per_atom": 45, "cohesive_energy_eV_per_atom": 4.41, "band_gap_eV": 0.0, "states_at_fermi_level_per_eV_per_atom": 0.79, "unenhanced_sommerfeld_coefficient_mJ_per_K2_per_mol_of_atoms": 1.85, "density_g_per_cm3": 6.94, "volume_Å3_per_atom": 18.99, "magnetic_order": "none", "dimensions_of_bonding": 3, "is_polar": false, "nearest_neighbours_Å": {"Zn–Ga": 2.56, "Zr–Zn": 2.82}, "neighbours": {"Zr1": "3 Zn (2 at 2.82 and 1 at 3.02 Å), 4 Ga (2 at 2.84, 1 at 2.87 and 1 at 3.01 Å) and 6 Zr (4 at 3.34, 1 at 3.45 and 1 at 3.53 Å)", "Zr2": "4 Zn (2 at 2.82, 1 at 2.92 and 1 at 3.01 Å), 3 Ga (2 at 2.84 and 1 at 2.99 Å) and 6 Zr at 3.34 to 3.53 Å", "Zn": "2 Ga at 2.56 Å (106° apart) and 7 Zr at 2.82 to 3.02 Å", "Ga": "2 Zn at 2.56 Å (106° apart) and 7 Zr at 2.84 to 3.01 Å"}, "lowest_mixture_of_other_formulas": [{"formula": "Zr3Ga2", "space_group": "P4/mbm", "share_of_atoms": 0.625, "formation_energy_eV_per_atom": -0.619, "structure_is_from": "the Materials Project"}, {"formula": "ZrZn2", "space_group": "Fd-3m", "share_of_atoms": 0.375, "formation_energy_eV_per_atom": -0.374, "structure_is_from": "the Materials Project"}], "energy_above_that_mixture_meV_per_atom": 45}, "structure": {"cell": {"a": 5.619, "b": 4.075, "c": 6.981, "beta": 108.17}, "sites": [["Zr", "2e", 0.1824, 0.25, 0.4175], ["Zr", "2e", 0.1904, 0.25, 0.9255], ["Zn", "2e", 0.644, 0.25, 0.7835], ["Ga", "2e", 0.6457, 0.25, 0.2886]], "relaxed_in": "r²SCAN", "before_relaxation": {"source": "a calculated one from the Alexandria database", "space_group": "P2_1/m", "cell": {"a": 5.672, "b": 4.133, "c": 6.907, "beta": 107.83}, "sites": [["Zr", "2e", 0.1757, 0.25, 0.4148], ["Zr", "2e", 0.1856, 0.25, 0.9248], ["Zn", "2e", 0.6431, 0.25, 0.7825], ["Ga", "2e", 0.6457, 0.25, 0.2892]]}}, "notes_on_the_results": {"notes": ["No lower state came from starting with parallel or opposed spins."]}, "run_times": {"relaxation_and_ground_state": ["The learned potential PET-MAD, first guess at the structure, which DFT may not use (8 atoms): 11 s on 4 vCPUs (AMD EPYC).", "r²SCAN single point, 13 runs (8 atoms): from 10 s (240 k-points, light settings) to 42 s (240 k-points, spin-polarised, light settings) on 4 vCPUs (AMD EPYC), summing to 5.2 min.", "r²SCAN single point, 5 runs: from 9 s (8 atoms, 600 k-points) to 13 s (16 atoms, 120 k-points, spin-polarised, light settings) on 16 vCPUs (AMD EPYC), summing to 56 s.", "r²SCAN relaxation, 2 runs (8 atoms): 12 s (240 k-points, 6 steps) and 17 s (600 k-points, 4 steps) on 16 vCPUs (AMD EPYC).", "r²SCAN single point with band energies (8 atoms, 294 k-points, bands at 370 k-points): 10 s on 16 vCPUs (AMD EPYC).", "Together these used 47 vCPU-minutes."]}}